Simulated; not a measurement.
{"formula": "Ni3P", "space_group": "I-4", "property": "the elastic constants, and the bulk, shear and Young's moduli, in HSE06+D3", "method": {"name": "small strains in HSE06, starting from the crystal as relaxed in HSE06+D3", "program": "dft", "run_in": "HSE06+D3", "in_general": "The crystal is relaxed in HSE06, with D3 dispersion if its ground state is in HSE06+D3 or has layers, chains or molecules, and strained slightly along each independent direction, in its magnetic order. Each cell's atoms are relaxed on a coarse k-mesh, and r²SCAN's change of stress on a fine one corrects for that, except in magnetic, correlated or nearly gapless insulators. The moduli are Hill's means at 0 K. The DFT code relaxes the crystal and each strained cell's atoms, and gives the stresses. Our own scripts combine them and fit the constants."}, "caution": "Some of these results are doubtful; see the notes after them.", "structure": {"cell": {"a": 8.841, "c": 4.232}, "sites": [["Ni", "8g", 0.0315, 0.1346, 0.2327], ["Ni", "8g", 0.0764, 0.6101, 0.0128], ["Ni", "8g", 0.1694, 0.7196, 0.5063], ["P", "8g", 0.0494, 0.2094, 0.7307]], "relaxed_in": "HSE06+D3", "starting_structure": "a measured one from the Crystallography Open Database"}, "values": {"bulk_modulus_in_HSE06+D3_in_GPa": 223, "shear_modulus_in_HSE06+D3_in_GPa": 87, "Young's_modulus_in_HSE06+D3_in_GPa": 231}, "notes_on_the_results": {"notes": ["The DFT code strained the relaxed crystal in HSE06+D3. Its largest moment is 0.78 μB. Its stresses are corrected for a coarse k-mesh by runs of r²SCAN+rVV10. r²SCAN+rVV10 has next to no gap there, so a second coarse mesh checks that correction. HSE06 is poor for d metals. In a magnetic alloy or element, HSE06+D3 has several states of the d orbitals, and one of lower symmetry may lie below this one. In our tests in HSE06 one did in four of eight such metals, by 0.04 to 0.21 eV per atom.", "Elastic constants in GPa (atoms relaxed under strains of about 2%, x along a and y in the plane of a and b): C₁₁ = 321, C₁₂ = 187, C₁₃ = 161, C₃₃ = 348, C₄₄ = 89.1, C₆₆ = 100, C₁₆ = −1.7.", "A polycrystal, by Hill's mean: bulk modulus 223 GPa, shear modulus 87.1 GPa, Young's modulus 231 GPa, Poisson's ratio 0.33.", "With 45 k-points on the coarse mesh in place of 24, the bulk and shear moduli are 221 and 85.1 GPa, and single strains' stiffnesses move by up to 7%.", "Held at HSE06+D3's lattice and not its own, and with its atoms relaxed, r²SCAN+rVV10 gives a bulk modulus of 251 GPa and a shear modulus of 70.9 GPa."], "on_the_method": {"caveats": ["The DFT code strained the relaxed crystal in HSE06+D3. Its largest moment is 0.78 μB. Its stresses are corrected for a coarse k-mesh by runs of r²SCAN+rVV10.", "With 45 k-points on the coarse mesh in place of 24, the bulk and shear moduli are 221 and 85.1 GPa, and single strains' stiffnesses move by up to 7%.", "r²SCAN+rVV10 has next to no gap there, so a second coarse mesh checks that correction. HSE06 is poor for d metals. In a magnetic alloy or element, HSE06+D3 has several states of the d orbitals, and one of lower symmetry may lie below this one. In our tests in HSE06 one did in four of eight such metals, by 0.04 to 0.21 eV per atom."]}}, "run_times": {"this_calculation": ["r²SCAN+rVV10 relaxation in a fixed cell for the elastic constants, 10 runs (16 atoms, 11×11×11 k-mesh, spin-polarised): from 8.5 min (6 steps) to 59 min (5 steps) on 16 vCPUs, summing to 5.1 h.", "HSE06+D3 relaxation in a fixed cell for the elastic constants, 5 runs (16 atoms, 24 k-points, spin-polarised): from 12 min (6 steps) to 58 min (7 steps) on 16 vCPUs, summing to 2.7 h.", "r²SCAN+rVV10 single point for the elastic constants, 14 runs (16 atoms, spin-polarised): from 50 s to 2.1 min (both of those: 24 k-points) on 4 vCPUs (AMD EPYC), summing to 21 min.", "r²SCAN+rVV10 single point for the elastic constants, 14 runs (16 atoms, spin-polarised): from 43 s (45 k-points) to 32 min (11×11×11 k-mesh) on 16 vCPUs, summing to 2.5 h.", "HSE06+D3 single point for the elastic constants, 5 runs (16 atoms, 45 k-points, spin-polarised): 3.4 min to 2.0 h each on 16 vCPUs, summing to 3.7 h.", "Together these used 225 vCPU-hours."]}}